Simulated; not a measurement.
{"formula": "Na2FeTeO6", "space_group": "R3", "property": "magnetocrystalline anisotropy and orbital moments", "method": {"name": "r²SCAN with spin–orbit coupling, in the projected form, by second variation", "program": "dft", "known_error": "Our tests hardly cover such a crystal, and so don't give its error. r²SCAN has no unique form for spins that can tilt. On 60 random magnets with small cells, in the DFT code but with older PAW data and coarser k-meshes, the spin–orbit part in its multicollinear form, which we trust less, differed from the projected form's by a median of 21%, and had the other sign for 6. In the projected form, second variation came within 10% of self-consistent runs for 56 of the 58 of those that had both."}, "notes": ["These values belong to the calculated collinear order, which may well not be the real one, and another order would have others.", "The anisotropy field is 2K/M, the magnetic hardness is √(K/μ₀M²), and the bound on the energy product is for a coercivity as large as that field.", "None of the insulators with first-row d³ or high-spin d⁵ ions that we set against measurement had a measured anisotropy over 0.3 meV per magnetic atom. Where the calculated one was larger, PBE and r²SCAN have differed by as much as a factor of two or three.", "The anisotropy is for 0 K, and includes the dipolar energy. We haven't tested the orbital moments against measurements.", "An element's sites are numbered as they come in the structure.", "The remaining notes are on the crystal's structure and ground state.", "In our tests on oxides, the gap in r²SCAN with a U missed measured ones by 0.5 eV on average, and was about as often too wide as too narrow.", "r²SCAN+U can choose the wrong magnetic order, or give one to a crystal that really has none."], "caution": "Some of these results are doubtful; see the notes after them.", "values": {"anisotropy_constant_MJ_per_m3": 1.13, "anisotropy_energy_meV_per_magnetic_atom": 0.86, "easy_axis": "[−0.01 1 −0.26]", "hard_axis": "[1 0.33 −0.07]", "direction_is_clear_of_the_known_error": null, "anisotropy_field_T": 7.4, "magnetic_hardness_parameter": 3.13, "bound_on_the_energy_product_kJ_per_m3": 29, "spin_magnetisation_T": 0.38, "orbital_moments_μB": {"spins along [−0.01 1 −0.26]": {"Fe": 0.002}, "spins along [0.47 1 0.32]": {"Fe": 0.015}}}, "structure": {"cell": {"a": 5.182, "c": 15.808}, "sites": [["Na", "3a", 0, 0, 0], ["Na", "3a", 0, 0, 0.2803], ["Fe", "3a", 0, 0, 0.4772], ["Te", "3a", 0, 0, 0.8002], ["O", "9b", 0.0041, 0.3894, 0.0683], ["O", "9b", 0.0573, 0.712, 0.5402]], "relaxed_in": "r²SCAN+U (U = 2.5 eV on Fe)", "starting_structure": "a calculated one, made by putting other elements into a structure from the Materials Project or the Crystallography Open Database and relaxing it with the learned potential PET-OMat"}, "ground_state": {"method": "r²SCAN+U", "program": "dft", "energy_above_hull_meV_per_atom": 16, "magnetic_order": "ferromagnetic", "kind_of_order_is_decided_in_this_method": false}, "notes_on_the_results": {"notes": ["These values may be far off, even in sign, since it is an insulator whose Fe has 4 of one spin's d orbitals, and none of the other's, over 80% full.", "Spin–orbit coupling is added to the collinear state by second variation. In r²SCAN the spin moments within atomic spheres are Fe 3.18; O1 0.11, 0.05 and 0.02; O2 0.13, 0.09 and 0.03 μB. This calculation leaves out the U, so its moments and gap differ from the ground state's. Without spin–orbit coupling, and on a rough k-mesh, the gap is about 0.5 eV.", "The easiest direction comes out as [−0.01 1 −0.26]. Spins along [0.47 1 0.32] cost 0.86 meV per magnetic atom more, and along [1 0.33 −0.07], the hardest, 1.06. The barrier between the first two is K = 1.13 MJ/m³, to within about 0.01 from the k-points and their smearing. The order has less symmetry than the crystal, and these directions are for one of its domains.", "In meV per magnetic atom, the energy along [0.47 1 0.32] less that along [−0.01 1 −0.26] is made of +0.85 from spin–orbit coupling in second variation and +0.01 from the dipolar fields between the atoms (without a sample's shape). Half the change in each element's spin–orbit energy is Na +0.00, Fe +0.92, Te +0.00, O −0.06. That splits what two elements cause together equally between them, and would add up to the first part if second order were exact.", "Orbital moments are means over a site's atoms, projected on orthogonalised (Löwdin) atomic orbitals, in second variation, and positive where parallel to the atom's spin.", "The dipolar part is summed over the spin density of the run without spin–orbit coupling. It leaves out each atom's field on itself, taking an atom to be all the points that lie nearest to it.", "In its projected form, r²SCAN sees the spin density only along the direction that is being tested, so a tilt of the spins away from that direction has no exchange field.", "The finest k-mesh has 1,200 points, with a smearing of 0.05 eV. The directions are compared by their free energies at that smearing. The PAW data and the cutoff, of 594 eV, are the defaults of the DFT code.", "The remaining notes are on the crystal's structure and ground state.", "The magnetic order is undecided, since the lowest states are too close to rank with confidence.", "A distortion to a lower symmetry strains the crystal by up to 2.5% and shifts atoms by up to 0.08 Å, which is averaged out in the structure that is given."]}, "run_times": {"this_property": ["r²SCAN single point (10 atoms, 150 k-points, spin-polarised): 45 s on 4 vCPUs (Intel Xeon).", "NumPy and SciPy, dipolar sum over the spin density: 6 s on 4 vCPUs (Intel Xeon).", "r²SCAN single point with force-theorem magnetic anisotropy, continued from the converged state (10 atoms, 150 k-points, 1,200-point k-mesh for the non-self-consistent bands, spin-polarised): 7.1 min on 4 vCPUs (Intel Xeon).", "Together these used 32 vCPU-minutes."]}}